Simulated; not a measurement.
{"subject": "A step of wet etching: the Si–N bond of Si(CH₂SiH₃)(OH)₂–NHSiH₃, attacked in water by H₃PO₄ with H₃O⁺, with 3 further water molecules", "context": "The cluster is a free molecule that stands for one site of SiCN, with no lattice to hold it. The etchant is met in hot phosphoric acid. Clusters and etchants are crossed systematically, so this needn't be a workable etch, and one step's rate isn't a film's etch rate.", "cluster_smiles": "O[Si:1](O)(C[SiH3])[NH:2][SiH3]", "etchant_smiles": "[OH:3]P(O)(O)=O.[OH3+]", "numbered_atoms": "1 is the centre, 2 leaves it, and 3 or an atom like it attacks. Protons on N, O, S and halogens are free to move, so the names are of the starting forms.", "total_charge": 1, "method": {"search": "A learned potential (OrbMol-v2), with a correction for the solvent that we fitted to DFT, searched at random for the complexes, intermediates and saddles, with protons passing directly or by way of the other molecules. It kept only paths on which the named etchant breaks the named bond, though a water may bind the centre too, and which leave the cluster's other bonds whole. So an attack by another of the molecules, on another bond or on a capping group may be faster. Most of that search ran on a quicker network that we taught to copy the potential, which then refined the lowest. All structures are closed shells, so no path by way of radicals, or of the solid's own electrons and holes, was searched.", "structures_and_vibrations": "B3LYP-D4 in PySCF, in a C-PCM continuum of water with SMD's radii (but at least 2 Å for metals), then converged the lowest candidates, followed each saddle downhill to both its ends by relaxations in short steps, and gave the vibrations, by differences of its forces. Its basis is def2-SVP on H to F, and def2-TZVP on heavier atoms without the main groups' f functions, with diffuse functions on N, chalcogens and halogens. Every structure, vibration and energy here is from DFT or beyond. ", "energies": "Final energies are single points by PySCF, in the def2-TZVPD basis with density fitting, in SMD's continuum of water at 25 °C, with SMD18's radii for Br and I and at least 2 Å for each metal. Elements past Kr have def2's scalar-relativistic core potentials, and there is no other relativity, no spin–orbit coupling and no counterpoise correction. The second continuum is C-PCM, with 1.2 times the van der Waals radii (1.32 Å for H, and at least 2.4 Å for metals) and no surface tensions. The values in a vacuum are on the same structures. There most ions with two or more negative charges don't bind their last electrons, which only the basis holds in. CCSD(T) is a composite estimate of its basis limit in a vacuum, with ωB97M-V's solvation energy added: Hartree–Fock in quadruple zeta, MP2's correlation extrapolated from triple and quadruple zeta (both by PySCF), and Psi4's DLPNO-CCSD(T) less its local MP2 in triple zeta, with its normal cut-offs, but for a tight one on pairs and looser ones on triples. The bases are jun-cc-pV(n+d)Z for H, B to F and Al to Cl, cc-pwCVnZ for the d block, and aug-cc-pwCVnZ less its highest diffuse shell for the heavier p block, with core potentials from Cu on. The d block's outer cores and the heavier p block's d shells are correlated, and other cores are frozen. On 14 small reactions of ours, the local approximation was 0.014 eV (0.6% of their mean size) from canonical CCSD(T) on average, and at most 0.04 eV (3%), and bound every complex a little too weakly.", "charges_and_bond_orders": "Charges, Wiberg's bond orders (both in intrinsic atomic orbitals) and frontier levels are ωB97M-V's in SMD. Atoms are numbered by their lines in that point's own structure, and angles are in degrees.", "free_energies": "A free energy adds to each method's energy the zero-point and thermal terms of a rigid rotor and harmonic oscillator, with Grimme's free-rotor entropy for soft modes, at 1 mol/L. Each state is the lowest arrangement that was found for it, with no symmetry number or entropy of conformers, so values are for one bond. Changes of conformer and of hydrogen bonds, the moves of protons away from an intermediate's centre or within the reactants' and products' complexes, and a metal's uptake of water are all taken to be fast.", "barriers_and_rates": "The barrier is the largest rise in free energy along the path, from the separate reactants, their complex, or any intermediate that is reached before that rise's top. B3LYP-D4, with estimated thermal terms, judges which minima off the path are so reached. But where such a minimum seemed deep enough to raise the barrier, and its way in lay within about 30 kJ/mol of that top, ωB97M-V at 25 °C settles it for all methods. Every method's barrier is along the path that is lowest by ωB97M-V, which needn't be its own lowest. Rates are Eyring's, with no tunnelling or recrossing. The continuum is that of pure water at 25 °C at every temperature, which is a rough stand-in for a hot or concentrated bath, and its own entropy is counted in the energy. Bringing molecules together costs a gas's entropy here, so a barrier from the separate reactants probably grows too fast with temperature, by roughly 15 kJ/mol in 100 K, and these rates give no reliable activation energy."}, "known_errors": "These calculations missed their check against measurements, in every method. On 31 measured rates of molecules in water, ωB97M-V's barriers are 13 kJ/mol (17%) off on average, which is over a hundredfold in rate. It orders 49 of 53 clearly different pairs of molecules' rates rightly, but its differences are about as far off as the measured ones are large. Against 19 etch rates of Si, Ge and their compounds, each taken as one site's barrier, it's 27 kJ/mol (30%) off, and orders only 16 of 21 clear pairs rightly, so it doesn't predict selectivities. Its 22 activation energies are 30 kJ/mol (51%) too low on average. No molecule tested an oxidation, fluoride's attack on Si, or any bond of Si or Ge but Si–O, and nothing tested HfO₂, ZrO₂, a low-k film or any III–V compound but AlN. For Si–N bonds, ωB97M-V's barriers are 38 kJ/mol (40%) too low on average against six etch rates of silicon nitride, and they wrongly make it faster than silica in dilute HF. In our own tests, three new searches in place of the one, with an earlier and less thorough way of following them up, moved 102 barriers by 4 kJ/mol (6%) on average, 13 of them by over 10, and by at most 26. Converging and vibrating the structures again in a triple-zeta basis on every atom moved 21 smaller cases' barriers by 1.2 kJ/mol (1.4%) on average, and by at most 4. The forces leave out the grid's response. Adding it, on a finer grid, moved 34 structures' free energies by 0.3 kJ/mol on average (0.4% of a typical barrier), and by at most 3.", "separate_reactants": {"about": "The zero of every level is the cluster alone at 1 mol/L, and the etchant together with its waters at 1 mol/L, each in the continuum. That leaves out the coming together of H₃PO₄ and H₃O⁺ from a dilute bath, whose free energy is +10 kJ/mol by ωB97M-V at 1 mol/L, from three waters round each. The etchant's waters are arranged as in a further search, for forms with fewer hydrogen bonds, whose softer vibrations lower the free energy. ", "cluster": {"centre": "Si2", "centre's_charge": 1.8, "centre's_neighbours": [{"atoms": "Si2–N6", "group": "NH(Si), which leaves", "length_ang": 1.714, "bond_order": 0.77, "charge": -1.21, "hydrogen_bonds_accepted": 0}, {"atoms": "Si2–O1", "group": "OH", "length_ang": 1.656, "bond_order": 0.73, "charge": -0.91, "hydrogen_bonds_accepted": 0, "angle_from_the_leaving_atom": 102}, {"atoms": "Si2–O3", "group": "OH", "length_ang": 1.655, "bond_order": 0.76, "charge": -0.91, "hydrogen_bonds_accepted": 0, "angle_from_the_leaving_atom": 111}, {"atoms": "Si2–C4", "group": "CH₂(Si)", "length_ang": 1.851, "bond_order": 0.77, "charge": -1.14, "angle_from_the_leaving_atom": 115}], "highest_filled_eV": -9.756, "lowest_empty_eV": 0.785}, "etchant_with_its_waters": {"molecules": "H₄PO₄⁺ + 4 H₂O", "highest_filled_eV": -12.009, "imaginary_modes_counted_as_real_per_cm": ["22i"]}}, "mechanism": "associative: the centre takes a new group, and the bond breaks afterwards", "lowest_path_found": [{"point": "the reactants' complex", "molecules": "Si₃CH₁₂NO₂⁺ + H₃PO₄ + 4 H₂O", "free_energy_at_25_C_kJ_per_mol": {"ωB97M-V": 19.3, "PBE0-D3(BJ)": 8.5, "r²SCAN-D4": 14.1, "LC-ωPBE-D3(BJ)": 18.3, "ωB97M-V in C-PCM": 25.3}, "energy_without_thermal_terms_by_ωB97M-V_kJ_per_mol": -79.1, "centre": "Si2", "centre's_charge": 1.8, "centre's_neighbours": [{"atoms": "Si2–N6", "group": "NH₂(Si), which leaves", "length_ang": 1.846, "bond_order": 0.55, "charge": -0.97, "hydrogen_bonds_accepted": 0}, {"atoms": "Si2–O1", "group": "OH", "length_ang": 1.637, "bond_order": 0.78, "charge": -0.88, "hydrogen_bonds_accepted": 1, "angle_from_the_leaving_atom": 104}, {"atoms": "Si2–O3", "group": "OH", "length_ang": 1.616, "bond_order": 0.85, "charge": -0.92, "hydrogen_bonds_accepted": 0, "angle_from_the_leaving_atom": 105}, {"atoms": "Si2–C4", "group": "CH₂(Si)", "length_ang": 1.83, "bond_order": 0.84, "charge": -1.12, "angle_from_the_leaving_atom": 110}]}, {"point": "saddle 1", "what": "Between the two ends of its descents, Si2–O12 forms.", "unstable_mode_per_cm": "46i", "that_mode_mostly_changes": ["Si2–O12"], "free_energy_at_25_C_kJ_per_mol": {"ωB97M-V": 49.5, "PBE0-D3(BJ)": 43.6, "r²SCAN-D4": 43.9, "LC-ωPBE-D3(BJ)": 52.1, "ωB97M-V in C-PCM": 61.4}, "energy_without_thermal_terms_by_ωB97M-V_kJ_per_mol": -61.1, "centre": "Si2", "centre's_charge": 1.77, "centre's_neighbours": [{"atoms": "Si2–N6", "group": "NH₂(Si), which leaves", "length_ang": 1.869, "bond_order": 0.54, "charge": -0.93, "hydrogen_bonds_accepted": 0}, {"atoms": "Si2–O1", "group": "OH", "length_ang": 1.632, "bond_order": 0.79, "charge": -0.87, "hydrogen_bonds_accepted": 1, "angle_from_the_leaving_atom": 96}, {"atoms": "Si2–O3", "group": "OH", "length_ang": 1.647, "bond_order": 0.76, "charge": -0.87, "hydrogen_bonds_accepted": 1, "angle_from_the_leaving_atom": 97}, {"atoms": "Si2–C4", "group": "CH₂(Si)", "length_ang": 1.839, "bond_order": 0.82, "charge": -1.12, "angle_from_the_leaving_atom": 104}, {"atoms": "Si2–O12", "group": "O(P)", "length_ang": 2.606, "bond_order": 0.12, "charge": -1.06, "hydrogen_bonds_accepted": 0, "angle_from_the_leaving_atom": 170}]}, {"point": "intermediate 1", "what": "an adduct", "molecules": "Si₃CH₁₄PNO₆ + H₃O⁺ + 3 H₂O", "free_energy_at_25_C_kJ_per_mol": {"ωB97M-V": 19.3, "PBE0-D3(BJ)": 13.8, "r²SCAN-D4": 14.9, "LC-ωPBE-D3(BJ)": 19.2, "ωB97M-V in C-PCM": 31.1}, "energy_without_thermal_terms_by_ωB97M-V_kJ_per_mol": -97.9, "centre": "Si2", "centre's_charge": 1.74, "centre's_neighbours": [{"atoms": "Si2–N6", "group": "NH₂(Si), which leaves", "length_ang": 2.015, "bond_order": 0.41, "charge": -0.93, "hydrogen_bonds_accepted": 0}, {"atoms": "Si2–O1", "group": "OH", "length_ang": 1.674, "bond_order": 0.7, "charge": -0.87, "hydrogen_bonds_accepted": 1, "angle_from_the_leaving_atom": 85}, {"atoms": "Si2–O3", "group": "OH", "length_ang": 1.68, "bond_order": 0.71, "charge": -0.87, "hydrogen_bonds_accepted": 1, "angle_from_the_leaving_atom": 85}, {"atoms": "Si2–C4", "group": "CH₂(Si)", "length_ang": 1.864, "bond_order": 0.78, "charge": -1.11, "angle_from_the_leaving_atom": 94}, {"atoms": "Si2–O12", "group": "O(P)", "length_ang": 1.829, "bond_order": 0.48, "charge": -0.97, "hydrogen_bonds_accepted": 0, "angle_from_the_leaving_atom": 174}]}, {"point": "saddle 2", "what": "Between the two ends of its descents, Si2–N6 breaks.", "unstable_mode_per_cm": "94i", "that_mode_mostly_changes": ["Si2–N6"], "free_energy_at_25_C_kJ_per_mol": {"ωB97M-V": 13.7, "PBE0-D3(BJ)": 12.5, "r²SCAN-D4": 11.1, "LC-ωPBE-D3(BJ)": 17.8, "ωB97M-V in C-PCM": 26.5}, "energy_without_thermal_terms_by_ωB97M-V_kJ_per_mol": -83.4, "note": "By ωB97M-V, with the thermal terms, it lies under a neighbouring minimum, and so is no barrier from that side.", "centre": "Si2", "centre's_charge": 1.79, "centre's_neighbours": [{"atoms": "Si2–N6", "group": "NH₂(Si), which leaves", "length_ang": 2.619, "bond_order": 0.15, "charge": -0.99, "hydrogen_bonds_accepted": 0}, {"atoms": "Si2–O1", "group": "OH", "length_ang": 1.657, "bond_order": 0.73, "charge": -0.87, "hydrogen_bonds_accepted": 1, "angle_from_the_leaving_atom": 77}, {"atoms": "Si2–O3", "group": "OH", "length_ang": 1.656, "bond_order": 0.74, "charge": -0.86, "hydrogen_bonds_accepted": 1, "angle_from_the_leaving_atom": 81}, {"atoms": "Si2–C4", "group": "CH₂(Si)", "length_ang": 1.843, "bond_order": 0.81, "charge": -1.11, "angle_from_the_leaving_atom": 85}, {"atoms": "Si2–O12", "group": "O(P)", "length_ang": 1.713, "bond_order": 0.6, "charge": -0.97, "hydrogen_bonds_accepted": 0, "angle_from_the_leaving_atom": 175}], "other_imaginary_modes_counted_as_real_per_cm": ["4i"]}, {"point": "the products' complex", "molecules": "Si₂CH₉PO₆ + SiH₆N⁺ + 4 H₂O", "free_energy_at_25_C_kJ_per_mol": {"ωB97M-V": -43.6, "PBE0-D3(BJ)": -50.8, "r²SCAN-D4": -47.5, "LC-ωPBE-D3(BJ)": -44.6, "ωB97M-V in C-PCM": -40.6}, "energy_without_thermal_terms_by_ωB97M-V_kJ_per_mol": -139.3, "centre": "Si2", "centre's_charge": 1.83, "centre's_neighbours": [{"atoms": "Si2–N6", "group": "NH₃(Si), which leaves", "length_ang": 4.834, "bond_order": 0, "charge": -0.8, "hydrogen_bonds_accepted": 0}, {"atoms": "Si2–O1", "group": "OH", "length_ang": 1.635, "bond_order": 0.79, "charge": -0.9, "hydrogen_bonds_accepted": 1}, {"atoms": "Si2–O3", "group": "OH", "length_ang": 1.648, "bond_order": 0.75, "charge": -0.87, "hydrogen_bonds_accepted": 1}, {"atoms": "Si2–C4", "group": "CH₂(Si)", "length_ang": 1.832, "bond_order": 0.82, "charge": -1.13}, {"atoms": "Si2–O8", "group": "O(P)", "length_ang": 1.669, "bond_order": 0.65, "charge": -0.97, "hydrogen_bonds_accepted": 0}]}], "barrier": {"at_25_C_kJ_per_mol": {"ωB97M-V": 49.5, "PBE0-D3(BJ)": 43.6, "r²SCAN-D4": 43.9, "LC-ωPBE-D3(BJ)": 52.1, "ωB97M-V in C-PCM": 61.4}, "range_over_the_methods_kJ_per_mol": 17.8, "that_range_as_percent_of_ωB97M-V's_barrier": 36, "by_ωB97M-V_it_runs": "from the separate reactants to saddle 1", "its_parts_by_ωB97M-V_kJ_per_mol": {"energy_in_a_vacuum": -45.0, "the_continuum": -16.0, "zero_point_energy": 35.6, "thermal_enthalpy": -12.7, "minus_T_times_entropy": 87.7}, "the_same_rise_by_the_structures'_B3LYP-D4_kJ_per_mol": 35.4}, "rates": [{"celsius": 25, "barrier_by_ωB97M-V_kJ_per_mol": 49.5, "log10_of_the_rate_per_second_with_1_mol_per_L_of_etchant_with_its_parts_together": {"ωB97M-V": 4.1, "PBE0-D3(BJ)": 5.2, "r²SCAN-D4": 5.1, "LC-ωPBE-D3(BJ)": 3.7, "ωB97M-V in C-PCM": 2.0}}, {"celsius": 80, "barrier_by_ωB97M-V_kJ_per_mol": 64.6, "log10_of_the_rate_per_second_with_1_mol_per_L_of_etchant_with_its_parts_together": {"ωB97M-V": 3.3, "PBE0-D3(BJ)": 4.2, "r²SCAN-D4": 4.1, "LC-ωPBE-D3(BJ)": 2.9, "ωB97M-V in C-PCM": 1.6}}, {"celsius": 160, "barrier_by_ωB97M-V_kJ_per_mol": 86.4, "log10_of_the_rate_per_second_with_1_mol_per_L_of_etchant_with_its_parts_together": {"ωB97M-V": 2.5, "PBE0-D3(BJ)": 3.2, "r²SCAN-D4": 3.2, "LC-ωPBE-D3(BJ)": 2.2, "ωB97M-V in C-PCM": 1.1}}], "net_reaction": {"about": "That bond's reaction with the neutral reagent, between separate molecules in the continuum with no explicit water, each at 1 mol/L but for water, which is pure. Against eight measured equilibria, ωB97M-V's net reactions are 28 kJ/mol (109%) too favourable for the four in which HF replaces a borate's OH, and 6 (47%) off on average for the rest.", "smiles": "O=P(O)(O)O + O[Si](O)(C[SiH3])N[SiH3] >> N[SiH3] + O=P(O)(O)O[Si](O)(O)C[SiH3]", "free_energy_at_25_C_kJ_per_mol": {"ωB97M-V": -37.0, "PBE0-D3(BJ)": -34.9, "r²SCAN-D4": -38.5, "LC-ωPBE-D3(BJ)": -34.7, "CCSD(T)": -37.3, "ωB97M-V in C-PCM": -42.5}, "energy_without_thermal_terms_by_ωB97M-V_kJ_per_mol": -41.0}, "other_saddles_or_held_points": {"about": "These are the structures' own B3LYP-D4 energies, with no thermal terms, above the reactants' complex. None is on the paths above.", "list": [{"between": ["intermediate 1", "an adduct"], "is_a_saddle": true, "energy_kJ_per_mol": 23.0, "changing_bonds_ang": ["O–H 1.14", "O–H 1.28"]}, {"between": ["the products' complex", "an adduct"], "is_a_saddle": true, "energy_kJ_per_mol": 27.8, "changing_bonds_ang": ["Si–N 2.38", "O–H 1.40", "O–H 1.07", "O–H 1.05", "O–H 1.46"]}]}, "starts_in_the_search": 10596, "series": ["Si(OH)₂R–NHSiH₃, in which what changes is the group R on the centre", "Si(CH₂SiH₃)(OH)₂–NHSiH₃ with each etchant"], "structures_ang": {"the separate cluster": ["O 1.724 0.617 -0.516", "Si 0.727 -0.699 -0.399", "O 1.477 -2.098 -0.866", "C -0.741 -0.536 -1.515", "Si -1.819 0.973 -1.259", "N 0.370 -0.731 1.277", "Si 0.544 0.531 2.450", "H 1.904 0.996 -1.389", "H 2.237 -2.396 -0.343", "H -1.373 -1.432 -1.381", "H -0.397 -0.545 -2.565", "H -2.964 0.970 -2.208", "H -1.047 2.224 -1.479", "H -2.369 1.009 0.122", "H -0.027 -1.601 1.632", "H 0.018 1.818 1.931", "H -0.223 0.139 3.658", "H 1.958 0.762 2.850"], "the reactants' complex": ["O 0.853 -0.959 -0.951", "Si 1.746 -0.404 0.303", "O 2.250 -1.541 1.335", "C 3.130 0.632 -0.296", "Si 2.775 2.122 -1.389", "N 0.560 0.628 1.270", "Si 1.125 1.662 2.665", "O -1.743 -1.941 -0.520", "P -2.471 -1.294 0.708", "O -3.099 0.059 0.245", "O -3.705 -2.189 1.115", "O -1.540 -1.198 1.866", "O -0.547 0.553 -2.850", "O -2.466 -1.375 -2.865", "O 0.390 -3.040 2.454", "O -1.334 1.771 -0.559", "H 0.011 -1.440 -0.786", "H 1.592 -2.147 1.794", "H 3.812 -0.036 -0.853", "H 3.698 0.979 0.585", "H 2.301 1.685 -2.725", "H 1.733 2.983 -0.776", "H 4.014 2.921 -1.558", "H -0.171 -0.033 1.635", "H 1.769 0.746 3.623", "H 2.072 2.641 2.102", "H -0.085 2.300 3.215", "H -2.117 -1.734 -1.475", "H -2.439 0.770 -0.078", "H -4.381 -2.330 0.428", "H 0.129 0.029 -2.368", "H 0.001 1.215 0.605", "H -0.088 0.961 -3.601", "H -3.361 -1.004 -2.919", "H -1.850 -0.618 -3.029", "H -0.387 -2.448 2.314", "H 0.476 -3.130 3.416", "H -1.588 2.705 -0.607", "H -1.064 1.499 -1.473"], "saddle 1": ["O 0.099 -1.213 -0.195", "Si 1.021 -0.308 0.802", "O 0.379 1.126 1.297", "C 2.847 -0.428 0.630", "Si 3.866 0.903 1.482", "N 0.643 -1.264 2.364", "Si 0.564 -3.102 2.260", "O -0.552 2.382 -2.726", "P 0.460 1.184 -2.476", "O 1.494 1.358 -3.679", "O -0.276 -0.145 -2.600", "O 1.235 1.341 -1.205", "O -2.649 -1.390 0.092", "O -2.486 1.248 1.178", "O -2.807 2.192 -1.302", "O -2.776 -0.234 -2.214", "H -0.005 -0.926 -1.147", "H -1.520 1.253 1.335", "H 3.171 -1.408 1.024", "H 3.097 -0.417 -0.442", "H 3.576 2.240 0.907", "H 3.556 0.937 2.935", "H 5.313 0.616 1.315", "H 1.322 -0.994 3.092", "H 0.714 -3.582 3.647", "H -0.756 -3.419 1.693", "H 1.686 -3.512 1.399", "H 0.508 1.807 0.609", "H 1.118 1.219 -4.565", "H -1.763 -0.228 -2.448", "H -0.258 -0.921 2.735", "H -3.058 -2.245 0.298", "H -1.675 -1.529 0.104", "H -2.684 0.314 0.963", "H -2.713 1.963 -0.332", "H -1.378 2.370 -2.161", "H -3.513 2.852 -1.380", "H -2.959 0.726 -1.941", "H -2.837 -0.767 -1.346"], "intermediate 1": ["O 0.000 -1.027 -0.071", "Si 0.999 0.076 0.697", "O 0.330 1.368 1.536", "C 2.834 -0.245 0.772", "Si 3.565 -1.163 -0.690", "N 0.595 -0.985 2.362", "Si 0.644 -2.787 2.255", "O -0.359 2.707 -2.050", "P 0.461 1.376 -2.119", "O 1.552 1.795 -3.185", "O -0.362 0.191 -2.546", "O 1.188 1.117 -0.794", "O -2.687 -1.129 0.299", "O -2.484 1.428 1.548", "O -2.697 2.492 -0.878", "O -2.857 0.133 -1.933", "H -0.133 -0.871 -1.030", "H -1.509 1.403 1.666", "H 3.332 0.741 0.796", "H 3.135 -0.771 1.692", "H 2.884 -2.464 -0.919", "H 3.457 -0.368 -1.941", "H 5.006 -1.443 -0.452", "H 1.224 -0.647 3.100", "H 1.752 -3.165 1.360", "H 0.886 -3.307 3.620", "H -0.664 -3.240 1.751", "H 0.420 2.215 1.072", "H 2.306 1.183 -3.257", "H -1.885 0.102 -2.255", "H -0.340 -0.695 2.677", "H -3.091 -1.997 0.452", "H -1.706 -1.262 0.299", "H -2.711 0.512 1.286", "H -2.650 2.209 0.085", "H -1.252 2.661 -1.579", "H -3.337 3.218 -0.943", "H -2.961 1.086 -1.596", "H -2.882 -0.447 -1.086"], "saddle 2": ["O 0.918 -0.285 -0.942", "Si 0.305 0.481 0.393", "O 0.393 -0.384 1.802", "C 0.379 2.321 0.479", "Si -0.224 3.226 -1.055", "N 2.893 0.588 0.781", "Si 3.762 1.074 -0.667", "O -1.559 -1.641 -1.511", "P -2.317 -0.746 -0.579", "O -3.416 0.049 -1.329", "O -3.069 -1.527 0.562", "O -1.374 0.273 0.130", "O 2.106 -2.731 -0.481", "O -0.290 -3.568 -0.327", "O -1.118 -2.664 1.984", "O -4.432 2.117 -0.220", "H 0.233 -0.709 -1.497", "H 1.244 -0.427 2.261", "H 1.381 2.694 0.730", "H -0.288 2.618 1.308", "H -1.699 3.116 -1.188", "H 0.127 4.666 -0.958", "H 0.394 2.679 -2.289", "H 3.181 -0.338 1.110", "H 3.859 -0.101 -1.559", "H 3.020 2.172 -1.326", "H 5.134 1.562 -0.364", "H -0.800 -2.873 -0.873", "H -3.822 0.866 -0.854", "H -2.451 -2.010 1.187", "H 2.617 -3.063 -1.236", "H 3.010 1.231 1.569", "H 1.882 -1.796 -0.698", "H -0.566 -3.377 0.626", "H 0.711 -3.307 -0.404", "H -0.532 -1.877 2.109", "H -1.186 -3.118 2.838", "H -4.636 1.979 0.719", "H -3.770 2.829 -0.230"], "the products' complex": ["O 0.798 2.338 -1.339", "Si 0.702 1.443 0.025", "O -0.651 1.823 0.887", "C 2.282 1.536 0.947", "Si 3.744 0.624 0.196", "N -0.960 -2.705 1.869", "Si 0.267 -1.733 2.810", "O 0.431 -0.156 -0.372", "P -0.289 -1.097 -1.413", "O 0.584 -1.169 -2.696", "O -1.614 -0.364 -1.831", "O -0.501 -2.444 -0.826", "O 1.886 0.894 -3.465", "O -1.417 2.316 -2.808", "O -3.545 -1.536 2.047", "O -2.977 0.421 0.157", "H -0.032 2.439 -1.894", "H -0.758 2.724 1.230", "H 2.122 1.139 1.964", "H 2.554 2.601 1.057", "H 4.969 0.882 0.995", "H 3.989 1.074 -1.198", "H 3.492 -0.838 0.180", "H -0.947 -3.704 2.111", "H -0.152 -0.329 2.676", "H 0.185 -2.214 4.202", "H 1.576 -2.008 2.192", "H -1.937 -2.362 2.022", "H 1.097 -0.336 -3.020", "H -0.793 -2.640 0.828", "H -2.239 -0.114 -1.036", "H 2.839 0.730 -3.378", "H 1.673 1.547 -2.761", "H -1.234 2.435 -3.753", "H -1.594 1.360 -2.699", "H -4.287 -2.112 1.799", "H -3.192 -0.275 0.823", "H -2.275 0.970 0.566", "H -3.797 -1.159 2.906"]}, "run_times": ["search by a learned potential (OrbMol-v2) plus a model of solvation (39 atoms): 1,144 s on 32 vCPUs (Intel Xeon).", "convergence of saddles, with the descents to their ends, by B3LYP-D4 in C-PCM water, in PySCF, 4 runs (39 atoms): 1,490 to 1,719 s each on 16 vCPUs (AMD EPYC).", "relaxation of the lowest candidates by B3LYP-D4 in C-PCM water, in PySCF, 4 runs (39 atoms): 150 to 1,263 s each on 16 vCPUs (AMD EPYC, Intel Xeon).", "vibrations by B3LYP-D4 in C-PCM water, in PySCF, 12 runs (39 atoms): 875 to 1,907 s each on 32 vCPUs (AMD EPYC, Intel Xeon).", "def2-TZVPD single points in PySCF, in four functionals in SMD water, and in ωB97M-V also in C-PCM and a vacuum, 8 runs (39 atoms): 1,559 to 2,024 s each on 8 vCPUs (AMD EPYC).", "search by a learned potential (OrbMol-v2) plus a model of solvation, 4 runs (18 to 21 atoms): 190 to 1,065 s each on 16 vCPUs (AMD EPYC, Intel Xeon).", "relaxation of the lowest candidates by B3LYP-D4 in C-PCM water, in PySCF, 4 runs (18 to 21 atoms): 169 to 338 s each on 8 vCPUs (AMD EPYC).", "vibrations by B3LYP-D4 in C-PCM water, in PySCF, 4 runs (18 to 21 atoms): 230 to 398 s each on 16 vCPUs (AMD EPYC, Intel Xeon).", "def2-TZVPD single points in PySCF, in four functionals in SMD water, and in ωB97M-V also in C-PCM and a vacuum, 6 runs (7 to 21 atoms): 45 to 501 s each on 4 vCPUs (AMD EPYC, Intel Xeon).", "search by a learned potential (OrbMol-v2) plus a model of solvation, 2 runs (7 to 8 atoms): 22 to 161 s each on 4 vCPUs (AMD EPYC).", "relaxation of the lowest candidates by B3LYP-D4 in C-PCM water, in PySCF, 2 runs (7 to 8 atoms): 19 to 66 s each on 4 vCPUs (AMD EPYC).", "vibrations by B3LYP-D4 in C-PCM water, in PySCF, 2 runs (7 to 8 atoms): 32 to 79 s each on 4 vCPUs (AMD EPYC)."]}